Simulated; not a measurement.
{"formula": "CaTcCl6", "space_group": "C2/m", "property": "magnetic ground state among collinear orders", "method": {"name": "r²SCAN+rVV10", "program": "dft", "known_error": "On insulators without a U in our tests, it told rightly whether a magnet has a net moment or is an antiferromagnet in 124 of 135, missed measured ordered moments by 0.4 μB on average, and gave an order to 9 of 22 that really have none. Its competing phases and elements may have used any of our builds. Put on one zero, their energies agreed within 0.13 meV per atom in nine of ten, but about one magnetic run in fifty ended in another state."}, "notes": ["The moments are spins alone, and a site's is that within a sphere whose radius is about 0.4 of its atom's shortest bond. That holds only a third to three quarters of a 4d or 5d ion's spin.", "A label such as Cl1 counts that element's sites, in the structure's order.", "Without a U, the gap in r²SCAN+rVV10 of a compound with moments on an open d shell can be several times too narrow."], "caution": "Some of these results are doubtful; see the notes after them.", "structure": {"cell": {"a": 7.801, "b": 9.757, "c": 6.778, "beta": 113.49}, "sites": [["Ca", "2a", 0, 0, 0], ["Tc", "2c", 0, 0, 0.5], ["Cl", "4i", 0.266, 0, 0.4169], ["Cl", "8j", 0.1326, 0.1695, 0.7678]], "relaxed_in": "r²SCAN+rVV10", "starting_structure": "a calculated one from the Alexandria database"}, "values": {"magnetic_order": "antiferromagnetic", "kind_of_order_is_decided_in_this_method": true, "net_moment_μB_per_formula_unit": 0.0, "site_moments_μB": {"Tc": [2.05, -2.05], "Cl1": [0.05, -0.05], "Cl2": [0.04, -0.04]}, "list_of_orders": [{"order": "the ground state's order (spins opposed in all of the Tc–Tc pairs at 6.25 Å and all at 6.78 Å)", "energy_meV_per_magnetic_atom": -6.5}, {"order": "spins opposed in all of the Tc–Tc pairs at 6.25 Å and none at 6.78 Å", "energy_meV_per_magnetic_atom": -5.2}, {"order": "spins opposed in half of the Tc–Tc pairs at 6.25 Å and all at 6.78 Å", "energy_meV_per_magnetic_atom": -4.3}, {"order": "spins opposed in none of the Tc–Tc pairs at 6.25 Å and all at 6.78 Å", "energy_meV_per_magnetic_atom": -2.6}, {"order": "parallel spins", "energy_meV_per_magnetic_atom": 0}]}, "ground_state": {"method": "r²SCAN+rVV10", "program": "dft", "energy_above_hull_meV_per_atom": 53}, "notes_on_the_results": {"notes": ["By their coarse meshes of k-points, the list's energies can be several meV off.", "Spins are opposed in all of the Tc–Tc pairs at 6.25 Å and in all at 6.78 Å. With its spins parallel, the net moment is 3.00 μB per formula unit, which counts the spin outside the spheres too.", "This is the lowest state found from 11 collinear starts. The list's distances and energies, per Tc, are from rougher runs with fewer k-points, on the structure relaxed from parallel spins. With the two compared states relaxed and with the full k-points, this state lies 6.5 meV per Tc below parallel spins. The list leaves out further states, from −2.4 up."]}}